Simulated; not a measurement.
{"formula": "CsRbNpO4", "space_group": "I4mm", "property": "refractive index and optical absorption", "method": {"name": "r²SCAN by independent particles, moved to HSE06's gap, without excitons, local fields, phonons or spin–orbit coupling", "program": "dft", "known_error": "We have no test on magnets, and in our tests on 54 other crystals with direct gaps over 1.2 eV, it missed the refractive index measured below the gap by 3% on average."}, "notes": ["Spin–orbit coupling, which is left out, splits a partly filled f shell, and may change the gap and this spectrum markedly.", "The onsets share the error of HSE06's gap. We have no test on such magnets, and in our tests on four magnetic dioxides of actinides HSE06 missed the measured gap by 0.3 eV on average.", "The remaining notes are on the crystal's structure and ground state.", "A partly filled 5f shell has several states in r²SCAN, and a calculation can end in one that is up to 0.1 eV per atom above the lowest, with another gap and another ranking of the magnetic orders.", "The ground state's moments on neptunium are the spins alone, without the orbital moments that spin–orbit coupling brings. The real moments on neptunium, and their order, may be quite different, or they may vanish.", "r²SCAN puts the filled 5f levels of neptunium too high and the empty ones too low, so the real gap may be much wider than r²SCAN's, as it was by 1.5 to 2 eV in our tests of three dioxides.", "With spin–orbit coupling a gap in r²SCAN is usually too narrow, so it needn't be nearer the real one than the gap without.", "r²SCAN can choose the wrong magnetic order, or give one to a crystal that really has none."], "caution": "Some of these results are doubtful; see the notes after them.", "structure": {"cell": {"a": 4.354, "c": 14.531}, "sites": [["Cs", "2a", 0, 0, 0], ["Rb", "2a", 0, 0, 0.3046], ["Np", "2a", 0, 0, 0.6596], ["O", "2a", 0, 0, 0.5287], ["O", "2a", 0, 0, 0.7905], ["O", "4b", 0, 0.5, 0.1606]], "relaxed_in": "r²SCAN", "starting_structure": "a calculated one from the Alexandria database"}, "values": {"refractive_index_at_long_wavelengths": 1.91, "electronic_permittivity": 3.66, "refractive_index_at_589_nm": 1.97, "refractive_index_at_589_nm_by_polarisation": {"across c": 1.97, "along c": 1.95}, "birefringence_at_long_wavelengths": 0.002, "birefringence_at_589_nm": 0.025, "abbe_number": 23, "onset_of_direct_absorption_at_1_per_μm_eV": 4.17, "onset_above_band_gap_eV": 0.78, "onset_of_direct_absorption_at_10_per_μm_eV": 4.24, "direct_absorption_at_589_nm_per_μm": 0, "efficiency_of_an_ideal_solar_cell_0.5_μm_thick_by_direct_absorption_percent": 0.0}, "ground_state": {"method": "r²SCAN", "program": "dft", "energy_above_hull_meV_per_atom": 5, "magnetic_order": "antiferromagnetic"}, "notes_on_the_results": {"notes": ["Every transition is moved up by 1.72 eV, which makes the least direct gap 3.39 eV, as in HSE06. That is also its band gap.", "The transition across r²SCAN's least direct gap is forbidden or nearly so: its Kane energy 2|p|²/m is under 0.01 eV. The first transition at that point whose mean Kane energy is 1 eV or more lies 0.83 eV higher.", "Direct absorption that is under 1 per μm, but can still matter in a thick piece, begins at the least direct gap of 3.39 eV.", "Some polarisation reaches 1 per μm at 4.17 eV, and at 4.72 eV all of them do, a spread of 0.55 eV. By axis, it is first reached at 4.17 eV across c and 4.72 eV along c.", "Up to 10 eV, the mean ε₂, smoothed by 0.1 eV, has 5 peaks, of which the lowest in energy and the most prominent are 3.6 at 4.6 eV, 2.4 at 5.7 eV, 3.0 at 6.6 eV and 3.5 at 9.5 eV.", "The shift exceeds the gap that it corrects, so the strength of the absorption near the edge is uncertain. Where that absorption is strong, the index is uncertain too, even at long wavelengths. In a magnet one shift for all transitions is crude, and those within an ion's own shell, which colour many such crystals, are missing. With Np, spin–orbit coupling could lower the edge by anything from almost nothing to about 1.2 eV, and no value from this spectrum is corrected for that. If p, d or f levels of Np form a band edge, spin–orbit coupling mixes them, which can brighten a weak or forbidden transition, though not one that parity forbids, and can shrink the spread between polarisations. r²SCAN misplaces the f levels of Np, so the transitions from or to them are unreliable."]}, "run_times": {"this_property": ["HSE06 single point with band energies, 2 runs (14 atoms, 36 k-points, bands at 3 k-points, spin-polarised): 5.3 to 5.8 min each on 16 vCPUs (Intel Xeon).", "PBEsol+U single point, 2 runs (14 atoms, 15 k-points, spin-polarised): 22 to 34 s each on 4 vCPUs (Intel Xeon).", "PBEsol+U search for the lowest filling of the orbitals (14 atoms, 15 k-points, spin-polarised, light settings): 24 s on 4 vCPUs (Intel Xeon).", "r²SCAN single point with independent-particle optics, 2 runs (14 atoms, 144 k-points, spin-polarised): 76 s (1 k-point for the optics, 47 empty bands) and 11 min (78 empty bands, k·p interpolation between the k-points) on 16 vCPUs (Intel Xeon).", "Together these used 6.3 vCPU-hours."]}}